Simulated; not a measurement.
{"title": "Selective deposition: H₂ [hydrogen] on what MoCp₂H₂ [bis(cyclopentadienyl)dihydridomolybdenum] leaves on amorphous Ta₂O₅ with 4.7 OH per nm²", "notation": "A star marks what is bound to the surface. Cp is cyclopentadienyl. Where an atom is called the face's, it may be the fragment's.", "series": [{"series": "Selective deposition: H₂ [hydrogen] on what MoCp₂H₂ [bis(cyclopentadienyl)dihydridomolybdenum] leaves on each surface", "what_changes": "the surface"}, {"series": "Selective deposition: H₂ [hydrogen] on what each precursor leaves on amorphous Ta₂O₅ with 4.7 OH per nm²", "what_changes": "the precursor"}, {"series": "Selective deposition: each co-reactant on what MoCp₂H₂ [bis(cyclopentadienyl)dihydridomolybdenum] leaves on amorphous Ta₂O₅ with 4.7 OH per nm²", "what_changes": "the co-reactant"}], "method": {"slab": "The slab was cut from a glass that the learned potential PET-MAD-S 1.6 quenched from the melt, and that r²SCAN+rVV10 relaxed to zero stress. Its lower part is held, and carries three split water molecules. That potential placed the water, and annealed the slab, and r²SCAN+rVV10 then chose among several forms. It carries the product of the fastest first reaction that was found, O–H* + MoCp₂H₂ → O–MoH(C₅H₅)₂* + H₂. For this record DFT relaxed all but the 49 held atoms of the slab's 123 (MoTa₂₄C₁₀H₂₂O₆₆), in a periodic cell of 11.13 by 11.42 Å at 92° (1.27 nm²) that is 30 Å high.", "dft": "Plane-wave PAW DFT in our DFT code, with a cutoff of 540 eV (around which the plane waves fade out), the Γ point alone, Gaussian smearing of 0.01 eV and a dipole correction. Each gas is one molecule in a box, at the same cutoff. Structures were converged on r²SCAN+rVV10's own forces, to 0.03 eV/Å unless a doubt says otherwise, by our optimiser, in which a learned potential only chooses the next point. Each energy is then a single point with a search for lower electronic states, magnetic ones included. The values in HSE06-D3(BJ), optB88-vdW, rev-vdW-DF2 and ωB97M-V are such single points on r²SCAN+rVV10's structures, and not those methods' own minima or saddles. VASP 6.6.1 repeated r²SCAN+rVV10's single points, with its own PAW datasets and a cutoff of 600 eV.", "search_for_poses": "The bound state is the lowest unreacted one that the searches for reactions met, so only places near the reacting sites were tried.", "search_for_reactions": "The sorts of reaction were chosen by rule, from the molecule's groups and the face's sites. Each was searched with the potential PET-MAD (PET-MAD-S 1.6, learned from r²SCAN without spin), with D3(BJ) added, from many docked starts at a few sites of each kind, by climbing from half-made bonds and by driving them. A second search with a learned potential proposed further paths. DFT followed the likeliest paths of the likeliest sorts, going by their tops and by how firmly their products are held. A product is its own path's, and a lower one may lie at another site. A saddle has a negative curvature in DFT, and was followed down on both sides. No barrier was searched for between the gas, the bound state and a path's own start. A lower path, or another reaction altogether, may exist.", "warnings": "The optimiser's points go through the program's interface for dynamics, which can warn of a trajectory's energy whenever the search jumps to an unrelated structure. A real change of electronic state at a given structure shows against its single point, and is then listed as a doubt.", "states": "All of these are r²SCAN+rVV10's, unless a key names another method. An atom's number is its place in the cell, and a bonded neighbour is any atom within about 1.3 times the sum of the covalent radii, which at a saddle can be a mere contact. Energies count from the surface before the step, with any arriving gas far away. An imaginary wavenumber is from DFT's curvature along a direction that the optimiser's model gave, so its size is a lower limit. A slab's gap and edges are those of the whole thin slab at its k-points, surface states and underside included, so they aren't the material's own. Where a molecule has no bound empty level, its LUMO is a state of its box. The dipole is the whole cell's, and is positive where its positive end is on top. Lists of vibrations hold the other atoms still, and so can give a smaller imaginary one. Positions are those of the molecule and the atoms that hold it, with the vacuum along +z."}, "known_errors": ["This method's transition states missed our check against measurements: r²SCAN+rVV10 put 18 of 19, mostly of small molecules on silicon and metals, lower against the gas than experiments do, and was off by 0.38 eV on average (76% of their mean size, or 3.7 decades in a rate at 250 °C), and rev-vdW-DF2 by 0.30 eV (59%). A second check judged r²SCAN+rVV10's mean errors by pass marks that we fixed beforehand. Its measurements are mostly of small molecules, and its desorptions mostly of weakly bound ones, near 200 K. The 55 free-energy barriers to desorption from metals were 22% off, mostly too high, which passes, but is no better than guessing one value for all (rev-vdW-DF2 was 30% off, mostly too low, and misses). Without Au and Ag r²SCAN+rVV10's error is 32%, which would miss. The 31 on bare oxides and graphite were 18% off, which passes (rev-vdW-DF2 was 29% off, and misses). The 20 prefactors of desorption were 1.5 decades off, mostly too high, which only just passes, but is no better than guessing one value for all. The 16 free-energy barriers to a first reaction on metals were 26% off, mostly too low, which misses (rev-vdW-DF2 was 26% off, mostly too low, and misses). The 14 free-energy barriers to a layer's decomposition on metals were 51% off, mostly too high, which misses, and is no better than guessing one value for all (rev-vdW-DF2 was 50% off, and misses). The worst was four times too high, in a perfect layer that left its fragments no free site, and 3 more layers gave no value. The 10 chances that a precursor reacts at a collision were 4.2 decades off, too high in 8, which misses, and is no better than guessing one value for all (rev-vdW-DF2 was 4.0 decades off, too high in 8, and misses). About half of those references are our estimates from the dose that saturates a face, whereas the calculation is for its best site. The 12 chances that H₂ or CH₄ reacts at a collision with a metal were 1.6 decades off, too high in 12, which passes (rev-vdW-DF2 was 1.0 decades off, too high in 10, and passes). The 43 full layers' densities were 27% off, which misses. On metals the outcome was right for 42 of 43 molecules that react on heating, and 18 of 27 that leave whole, which misses. Another 5 of its slowest cases hadn't ended. No rate was checked for a precursor of Mo, Ru or Hf, on a native oxide, or for any precursor on a layer.", "In r²SCAN+rVV10, 39 bound states moved by 0.02 eV on average (1% of the binding), and by 0.2 eV at most. The tops of 34 fastest reactions moved by 0.11 eV (11% of the barrier): four were lower by 0.1 to 0.5 eV, and three were higher, the worst by 0.8 and 1.2 eV. Once a slower reaction's top fell by 0.5 eV, which made it the fastest. Both searches share their potentials and their rules for sites, so they can miss the same path.", "Outside the rates, energies are electronic ones, extrapolated to no smearing, with no zero-point, thermal or entropy terms and no spin–orbit coupling. They hold for this slab and coverage, and the slab's size wasn't varied for this case.", "The face is one ideal slab, without steps, defects or impurities other than any that its description names, and it carries one such molecule in each cell.", "These are calculated steps on ideal slabs, and no forecast of whether or where a film grows, even where the methods agree. A rule that we built on such steps called 22 of 50 published cases of selective deposition rightly (44%), where always saying “no selectivity” gets 25.", "The Ta₂O₅ slab isn't in its lowest form. The values here count from the slab as it was prepared, unless they say otherwise."], "doubts": ["This is one patch of 1.3 nm² of one glass, whose sites differ from each other and from other patches'.", "The fragment is taken as given. By r²SCAN+rVV10 at 250 °C and 10 Pa it forms at 10^-2.0 s⁻¹ for each site. That first reaction has doubts of its own."], "binding": {"value": {"quantity": "adsorption energy, which is negative where it binds. With its sign turned it's the barrier to desorption, if none lies in the way of adsorption", "eV": {"r²SCAN+rVV10": -0.08, "HSE06-D3(BJ)": -0.11, "optB88-vdW": -0.09, "rev-vdW-DF2": -0.06, "ωB97M-V": -0.1, "r²SCAN+rVV10 in VASP": -0.07}, "agreement": "The slab's 5 methods with dispersion agree on the sign, and span 0.05 eV, about a value near zero."}, "held_by": "no bond or hydrogen bond, going by distances", "shortest_distances_Å": {"its H to the face's H": 2.24}, "states": {"the surface alone": {"bonded_neighbours_Å": {"H96": "O79 0.96"}, "bader_charges_e": {"H96": 0.6}, "gap_eV": {"r²SCAN+rVV10": 2.16, "HSE06-D3(BJ)": 3.06}, "band_edges_from_the_vacuum_eV": {"r²SCAN+rVV10": {"highest_filled": -4.11, "lowest_empty": -1.95}, "HSE06-D3(BJ)": {"highest_filled": -4.66, "lowest_empty": -1.6}}, "dipole_e_Å": 1.03}, "the free molecule": {"bonded_neighbours_Å": {"H124": "H125 0.74", "H125": "H124 0.74"}, "bader_charges_e": {"H124": 0.0, "H125": 0.0}, "homo_lumo_gap_eV": {"r²SCAN+rVV10": 10.91, "HSE06-D3(BJ)": 11.49}}, "the bound molecule": {"bonded_neighbours_Å": {"H96": "O79 0.96", "H124": "H125 0.75", "H125": "H124 0.75"}, "bader_charges_e": {"H96": 0.6, "H124": 0.02, "H125": -0.02, "sum over the atoms from the gas": 0.0}, "gap_eV": {"r²SCAN+rVV10": 1.98, "HSE06-D3(BJ)": 2.86}, "dipole_e_Å": 0.88}}, "vibrations": {"method": "r²SCAN+rVV10, harmonic, with imaginary wavenumbers written as negative", "moving_atoms": "H2", "zero_point_energy_less_the_reactants_eV": 0.06, "wavenumbers_per_cm": [4360, 423, 246, 169, 113, 84]}, "positions_Å": "O79 8.39 -0.67 16.16; H96 8.79 -1.10 16.93; H124 8.68 -0.50 19.09; H125 9.24 -0.95 19.27"}, "reactions": [{"sort": "scission of its H–H bond across the fragment's bond to the face", "equation": "MoH(C₅H₅)₂* + H₂ → MoH₂(C₅H₅)₂* + H*, with that H on an atom that held the fragment, and then MoC₁₀H₁₂ leaves to the gas", "reacting_bonds": {"where_the_path's_search_began": "with its hydrogen going to an O atom bonded to one Mo and one Ta", "bonds_to_form": ["H125–O82", "Mo102–H124"], "bonds_to_break": ["H124–H125"], "bonds_free_to_break_or_stay": ["Mo102–O82"]}, "outcome": "Two saddles were found on the path. Another proposed path has a saddle 0.87 eV lower in r²SCAN+rVV10, but was passed over, as its product was poorer or its other stages higher or not found. The by-product was then taken away and the rest relaxed by DFT, with no saddle for its leaving searched for.", "doubts": ["Some of these results are doubtful; see the notes after them."], "values": [{"quantity": "barrier, from the bound molecule to the highest saddle", "eV": {"r²SCAN+rVV10": 1.17, "HSE06-D3(BJ)": 1.09, "optB88-vdW": 1.12, "rev-vdW-DF2": 1.15, "ωB97M-V": 1.11, "r²SCAN+rVV10 in VASP": 1.17}, "agreement": "The slab's 5 methods with dispersion span 0.08 eV, or 7% of r²SCAN+rVV10's value."}, {"quantity": "energy of the highest saddle, from the reactants apart", "eV": {"r²SCAN+rVV10": 1.1, "HSE06-D3(BJ)": 0.98, "optB88-vdW": 1.03, "rev-vdW-DF2": 1.09, "ωB97M-V": 1.01, "r²SCAN+rVV10 in VASP": 1.1}, "agreement": "The slab's 5 methods with dispersion agree on the sign, and span 0.12 eV, or 11% of r²SCAN+rVV10's value."}, {"quantity": "reaction energy with all the products on the surface, from the reactants apart", "eV": {"r²SCAN+rVV10": -0.22, "HSE06-D3(BJ)": -0.49, "optB88-vdW": -0.16, "rev-vdW-DF2": -0.18, "ωB97M-V": -0.33, "r²SCAN+rVV10 in VASP": -0.23}, "agreement": "The slab's 5 methods with dispersion agree on the sign, and span 0.33 eV, or 150% of r²SCAN+rVV10's value."}, {"quantity": "reaction energy with the by-product in the gas, from the reactants apart", "eV": {"r²SCAN+rVV10": 1.13, "HSE06-D3(BJ)": 1.1, "optB88-vdW": 1.29, "rev-vdW-DF2": 1.01, "ωB97M-V": 1.1, "r²SCAN+rVV10 in VASP": 1.14}, "agreement": "The slab's 5 methods with dispersion agree on the sign, and span 0.28 eV, or 25% of r²SCAN+rVV10's value."}, {"quantity": "desorption energy of the by-product, which includes the surface's relaxation afterwards, with no barrier searched for", "eV": {"r²SCAN+rVV10": 1.35, "HSE06-D3(BJ)": 1.59, "optB88-vdW": 1.45, "rev-vdW-DF2": 1.19, "ωB97M-V": 1.43, "r²SCAN+rVV10 in VASP": 1.37}, "agreement": "The slab's 5 methods with dispersion agree on the sign, and span 0.40 eV, or 30% of r²SCAN+rVV10's value."}], "states": [{"state": "the path's start", "is": "a minimum", "energy_eV": -0.03, "lengths_Å": {"H125–O82": 2.6, "Mo102–H124": 4.34, "H124–H125": 0.75, "Mo102–O82": 2.13}}, {"state": "saddle 1", "is": "a saddle", "energy_eV": 1.1, "lengths_Å": {"H125–O82": 2.06, "Mo102–H124": 2.51, "H124–H125": 0.76, "Mo102–O82": 2.97}, "angles_deg": {"H124–H125–O82": 149, "Mo102–O82–H125": 60, "H125–H124–Mo102": 91, "O82–Mo102–H124": 59}, "imaginary_wavenumber_per_cm": 350, "bonded_neighbours_Å": {"O82": "Ta72 1.77", "Mo102": "H123 1.66, 10 C at 2.22 to 2.34", "H124": "H125 0.76", "H125": "H124 0.76"}, "bader_charges_e": {"O82": -1.09, "Mo102": 1.44, "H124": -0.06, "H125": 0.06, "sum over the atoms from the gas": 0.0}, "gap_eV": {"r²SCAN+rVV10": 1.61, "HSE06-D3(BJ)": 2.64}, "dipole_e_Å": 0.94}, {"state": "intermediate 1", "is": "a minimum", "energy_eV": 0.1, "lengths_Å": {"H125–O82": 2.22, "Mo102–H124": 1.74, "H124–H125": 0.96, "Mo102–O82": 3.72}, "other_bonds_since_the_reactants": "Mo102–H125 formed"}, {"state": "saddle 2", "is": "a saddle", "energy_eV": 0.23, "lengths_Å": {"H125–O82": 1.42, "Mo102–H124": 1.73, "H124–H125": 0.99, "Mo102–O82": 3.39}, "angles_deg": {"H124–H125–O82": 145, "Mo102–O82–H125": 14, "H125–H124–Mo102": 93, "O82–Mo102–H124": 39}, "imaginary_wavenumber_per_cm": 758, "bonded_neighbours_Å": {"O82": "Ta72 1.78", "Mo102": "H123 1.66, H124 1.73, H125 2.04, 10 C at 2.25 to 2.36", "H124": "H125 0.99, Mo102 1.73", "H125": "H124 0.99, Mo102 2.04"}, "bader_charges_e": {"O82": -1.09, "Mo102": 1.37, "H124": -0.24, "H125": 0.31, "sum over the atoms from the gas": 0.07}, "gap_eV": {"r²SCAN+rVV10": 2.58, "HSE06-D3(BJ)": 3.47}, "dipole_e_Å": 0.82}, {"state": "the path's end", "is": "a minimum", "energy_eV": -0.22, "lengths_Å": {"H125–O82": 0.99, "Mo102–H124": 1.7, "H124–H125": 1.68, "Mo102–O82": 3.85}, "bonded_neighbours_Å": {"O82": "H125 0.99, Ta72 1.87", "Mo102": "H123 1.68, H124 1.70, 10 C at 2.24 to 2.35", "H124": "Mo102 1.70", "H125": "O82 0.99"}, "bader_charges_e": {"O82": -1.19, "Mo102": 1.34, "H124": -0.32, "H125": 0.62, "sum over the atoms from the gas": 0.3}, "gap_eV": {"r²SCAN+rVV10": 1.69, "HSE06-D3(BJ)": 2.54}, "dipole_e_Å": 0.46}, {"state": "the product without its by-product", "bonded_neighbours_Å": {"O82": "H125 0.96, Ta72 1.88", "H125": "O82 0.96"}, "bader_charges_e": {"O82": -1.19, "H125": 0.62}, "gap_eV": {"r²SCAN+rVV10": 3.77, "HSE06-D3(BJ)": 4.87}, "dipole_e_Å": 0.32}], "vibrations_at_its_top": {"method": "r²SCAN+rVV10, harmonic, with imaginary wavenumbers written as negative", "moving_atoms": "H3O", "zero_point_energy_less_the_reactants_eV": 0.08, "wavenumbers_per_cm": [4139, 1983, 848, 806, 771, 622, 496, 378, 262, 239, 222, -346]}, "positions_Å": {"saddle 1": "Ta72 8.06 3.81 15.93; O82 8.69 4.10 17.56; Mo102 10.73 2.16 18.49; H124 11.22 4.62 18.47; H125 10.56 4.75 18.13", "the product without its by-product": "Ta72 8.02 3.80 15.87; O82 8.54 4.25 17.63; H125 8.56 3.67 18.39"}, "notes_on_the_results": {"doubts": ["Its by-product was taken away and the rest relaxed. A short scan of any bond that held it met nothing harder than the reaction itself, but no saddle was searched for, so the rate is an upper limit."]}}, {"sort": "transfer of its hydrogen to the fragment's C₅H₅", "equation": "MoH(C₅H₅)₂* + H₂ → MoH₂(C₅H₅)* + CpH", "reacting_bonds": {"where_the_path's_search_began": "at the grafted Mo, with the molecule's hydrogen going straight to the C₅H₅", "bonds_to_form": ["H125–C104", "Mo102–H124"], "bonds_to_break": ["H124–H125"], "bonds_free_to_break_or_stay": ["Mo102–C103", "Mo102–C104", "Mo102–C105", "Mo102–C106", "Mo102–C107"]}, "outcome": "Two saddles were found on the path. The product has a lower form, which a learned potential found and DFT relaxed, and the way to it wasn't calculated.", "values": [{"quantity": "barrier, from the bound molecule to the highest saddle", "eV": {"r²SCAN+rVV10": 1.99, "HSE06-D3(BJ)": 2.1, "optB88-vdW": 1.99, "rev-vdW-DF2": 1.93, "ωB97M-V": 2.42, "r²SCAN+rVV10 in VASP": 1.98}, "agreement": "The slab's 5 methods with dispersion span 0.49 eV, or 25% of r²SCAN+rVV10's value."}, {"quantity": "energy of the highest saddle, from the reactants apart", "eV": {"r²SCAN+rVV10": 1.92, "HSE06-D3(BJ)": 2.0, "optB88-vdW": 1.89, "rev-vdW-DF2": 1.87, "ωB97M-V": 2.32, "r²SCAN+rVV10 in VASP": 1.91}, "agreement": "The slab's 5 methods with dispersion agree on the sign, and span 0.45 eV, or 23% of r²SCAN+rVV10's value."}, {"quantity": "reaction energy with all the products on the surface, from the reactants apart", "eV": {"r²SCAN+rVV10": 0.55, "HSE06-D3(BJ)": 0.54, "optB88-vdW": 0.55, "rev-vdW-DF2": 0.54, "ωB97M-V": 0.72, "r²SCAN+rVV10 in VASP": 0.55}, "agreement": "The slab's 5 methods with dispersion agree on the sign, and span 0.18 eV, or 33% of r²SCAN+rVV10's value."}, {"quantity": "reaction energy with the by-product in the gas, from the reactants apart", "eV": {"r²SCAN+rVV10": 2.17, "HSE06-D3(BJ)": 2.11, "optB88-vdW": 2.11, "rev-vdW-DF2": 2.07, "ωB97M-V": 2.22, "r²SCAN+rVV10 in VASP": 2.18}, "agreement": "The slab's 5 methods with dispersion agree on the sign, and span 0.15 eV, or 7% of r²SCAN+rVV10's value."}, {"quantity": "the same, with the product in its settled form", "eV": {"r²SCAN+rVV10": 1.95, "HSE06-D3(BJ)": 1.9, "optB88-vdW": 1.87, "rev-vdW-DF2": 1.81, "ωB97M-V": 2.04, "r²SCAN+rVV10 in VASP": 1.95}, "agreement": "The slab's 5 methods with dispersion agree on the sign, and span 0.23 eV, or 12% of r²SCAN+rVV10's value."}, {"quantity": "desorption energy of the by-product, which includes the surface's relaxation afterwards, with no barrier searched for", "eV": {"r²SCAN+rVV10": 1.62, "HSE06-D3(BJ)": 1.57, "optB88-vdW": 1.55, "rev-vdW-DF2": 1.52, "ωB97M-V": 1.49, "r²SCAN+rVV10 in VASP": 1.63}, "agreement": "The slab's 5 methods with dispersion agree on the sign, and span 0.13 eV, or 8% of r²SCAN+rVV10's value."}], "notes": ["HSE06-D3(BJ)'s values are less sure, since the program warned of the surface after the step (unconfirmed state)."], "states": [{"state": "saddle 2", "is": "a saddle", "energy_eV": 1.92, "lengths_Å": {"H125–C104": 1.44, "Mo102–H124": 1.74, "H124–H125": 1.19, "Mo102–C103": 3.38, "Mo102–C104": 2.48, "Mo102–C105": 2.16, "Mo102–C106": 2.51, "Mo102–C107": 3.33}, "angles_deg": {"H124–H125–C104": 157, "Mo102–C104–H125": 47, "H125–H124–Mo102": 74, "C103–Mo102–H124": 56, "C104–Mo102–H124": 73, "C105–Mo102–H124": 100, "C106–Mo102–H124": 83, "C107–Mo102–H124": 61}, "imaginary_wavenumber_per_cm": 986, "bonded_neighbours_Å": {"Mo102": "H123 1.70, H124 1.74, H125 1.83, O82 2.06, 8 C at 2.16 to 2.51", "C103": "H108 1.08, C107 1.35, C104 1.49", "C104": "H109 1.08, C105 1.47, C103 1.49, Mo102 2.48", "C105": "H110 1.08, C106 1.43, C104 1.47, Mo102 2.16", "C106": "H111 1.08, C105 1.43, C107 1.46, Mo102 2.51", "C107": "H112 1.08, C103 1.35, C106 1.46", "H124": "Mo102 1.74", "H125": "Mo102 1.83"}, "bader_charges_e": {"Mo102": 1.63, "C103": -0.06, "C104": -0.17, "C105": -0.2, "C106": -0.14, "C107": -0.03, "H124": -0.23, "H125": 0.06}, "gap_eV": {"r²SCAN+rVV10": 2.06, "HSE06-D3(BJ)": 2.96}, "dipole_e_Å": 0.98}, {"state": "the path's end", "is": "a minimum", "energy_eV": 0.55, "lengths_Å": {"H125–C104": 1.09, "Mo102–H124": 1.69, "H124–H125": 4.52, "Mo102–C103": 2.39, "Mo102–C104": 2.89, "Mo102–C105": 2.26, "Mo102–C106": 2.22, "Mo102–C107": 2.31}, "bonded_neighbours_Å": {"Mo102": "H123 1.68, H124 1.69, O82 2.13, 9 C at 2.22 to 2.39", "C103": "H108 1.08, C107 1.40, C104 1.51, Mo102 2.39", "C104": "H125 1.09, H109 1.11, C105 1.51, C103 1.51", "C105": "H110 1.08, C106 1.44, C104 1.51, Mo102 2.26", "C106": "H111 1.08, C107 1.43, C105 1.44, Mo102 2.22", "C107": "H112 1.08, C103 1.40, C106 1.43, Mo102 2.31", "H124": "Mo102 1.69", "H125": "C104 1.09"}, "bader_charges_e": {"Mo102": 1.62, "C103": -0.11, "C104": 0.1, "C105": -0.15, "C106": -0.17, "C107": -0.1, "H124": -0.22, "H125": 0.02}, "gap_eV": {"r²SCAN+rVV10": 3.22, "HSE06-D3(BJ)": 4.07}, "dipole_e_Å": 1.05}, {"state": "the surface after the step", "is": "a minimum", "lengths_Å": {"Mo102–H124": 1.67}, "bonded_neighbours_Å": {"Mo102": "H124 1.67, H123 1.67, O82 1.92, C114 2.16, C113 2.22, C115 2.22, C117 2.37, C116 2.37", "H124": "Mo102 1.67"}, "bader_charges_e": {"Mo102": 1.48, "H124": -0.27}, "gap_eV": {"r²SCAN+rVV10": 1.62, "HSE06-D3(BJ)": 2.59}, "band_edges_from_the_vacuum_eV": {"r²SCAN+rVV10": {"highest_filled": -4.65, "lowest_empty": -3.02}, "HSE06-D3(BJ)": {"highest_filled": -5.28, "lowest_empty": -2.69}}, "dipole_e_Å": 0.27}, {"state": "the settled product", "bonded_neighbours_Å": {"Mo102": "H123 1.67, H124 1.67, O82 1.86, C114 2.20, C113 2.22, C115 2.31, C117 2.34, C116 2.40", "H124": "Mo102 1.67"}, "bader_charges_e": {"Mo102": 1.44, "H124": -0.28}, "gap_eV": {"r²SCAN+rVV10": 2.35, "HSE06-D3(BJ)": 3.36}, "dipole_e_Å": 0.72}]}], "rates": {"about": "Rates are by transition-state theory, from each named method's energies on r²SCAN+rVV10's structures, with a value for each temperature. The spread is the range of the methods' logarithms. rev-vdW-DF2 and optB88-vdW are close kin, so their agreement shows little. Gases are ideal, with their translation, rigid rotation, symmetry number and spin. Calculated vibrations are r²SCAN+rVV10's harmonic ones, of the whole molecule and of the surface's light atoms that it engages. A small imaginary one counts as real, and any under 50 cm⁻¹ is raised to that. Every site is taken to cover 0.2 nm², to match the calculated one, to ignore its neighbours and to trap each molecule that strikes it while it's empty. Desorption follows from that by detailed balance. “At once” marks a constant over kT/h, about 10¹³ s⁻¹, where this theory fails and no spread is given. A reaction's rate is how fast an unreacted site is converted for good, if that were its only reaction. A product can fall back until its by-product leaves, or until a further step uses it up, which is assumed to take a second. Only the time that a site spends unreacted is counted, so a rate can exceed that step's. The rate includes the wait for a molecule, so it can't exceed the collisions, and methods that all reach that limit may still differ on the barrier. Tunnelling, other conformers and a weakly bound molecule's free gliding are left out, so the spread isn't the whole error. These are single steps on an ideal face, and not rates of growth.", "celsius": [150, 250, 350, 450], "gas_pressure_Pa": 10, "log10_collisions_with_a_site_per_second": [5.3, 5.2, 5.2, 5.1], "the_whole_molecule": {"vibrations": "calculated", "entropy_of_adsorption_J_per_mol_K_at_250_C_and_1_bar": -74, "desorption": {"log10_rate_constant_per_second": {"r²SCAN+rVV10": ["at once", "at once", 13.0, 13.0], "rev-vdW-DF2": ["at once", "at once", "at once", 13.1], "optB88-vdW": [12.9, 12.9, 12.9, 12.8], "HSE06-D3(BJ)": [12.7, 12.7, 12.7, 12.7], "ωB97M-V": [12.7, 12.8, 12.8, 12.8], "spread": [null, null, null, 0.4]}}, "log10_share_of_sites_taken_if_it_did_not_react": {"r²SCAN+rVV10": [-7.8, -7.8, -7.8, -7.8], "rev-vdW-DF2": [-8.0, -8.0, -8.0, -7.9], "optB88-vdW": [-7.6, -7.7, -7.7, -7.7], "HSE06-D3(BJ)": [-7.4, -7.5, -7.6, -7.6], "ωB97M-V": [-7.5, -7.6, -7.6, -7.6], "spread": [0.6, 0.5, 0.4, 0.3]}}, "reactions": [{"equation": "MoH(C₅H₅)₂* + H₂ → MoH₂(C₅H₅)₂* + H*, with that H on an atom that held the fragment, and then MoC₁₀H₁₂ leaves to the gas", "vibrations": "calculated", "over_its_transition_state_from_the_bound_molecule": {"log10_prefactor_per_second_at_250_C": 11.6, "arrhenius_activation_energy_eV_at_250_C": {"r²SCAN+rVV10": 1.17, "rev-vdW-DF2": 1.15, "optB88-vdW": 1.12, "HSE06-D3(BJ)": 1.09, "ωB97M-V": 1.11}, "log10_rate_constant_per_second": {"r²SCAN+rVV10": [-2.4, 0.3, 2.1, 3.4], "rev-vdW-DF2": [-2.0, 0.6, 2.3, 3.6], "optB88-vdW": [-1.7, 0.8, 2.5, 3.8], "HSE06-D3(BJ)": [-1.3, 1.1, 2.8, 4.0], "ωB97M-V": [-1.6, 0.9, 2.6, 3.9], "spread": [1.1, 0.8, 0.7, 0.6]}}, "log10_reverse_rate_constant_per_second": {"r²SCAN+rVV10": [-1.1, 1.7, 3.7, 5.2], "rev-vdW-DF2": [-0.5, 2.2, 4.1, 5.5], "optB88-vdW": [0.4, 2.9, 4.7, 6.0], "HSE06-D3(BJ)": [-2.9, 0.3, 2.5, 4.1], "ωB97M-V": [-1.4, 1.5, 3.5, 5.0], "spread": [3.3, 2.6, 2.2, 1.9]}, "desorption_of_its_by_product": {"log10_prefactor_per_second_at_250_C": 18.5, "arrhenius_activation_energy_eV_at_250_C": {"r²SCAN+rVV10": 1.23, "rev-vdW-DF2": 1.07, "optB88-vdW": 1.34, "HSE06-D3(BJ)": 1.47, "ωB97M-V": 1.31}, "log10_rate_constant_per_second": {"r²SCAN+rVV10": [3.8, 6.7, 8.6, 9.9], "rev-vdW-DF2": [5.7, 8.2, 9.8, 11.0], "optB88-vdW": [2.6, 5.6, 7.7, 9.2], "HSE06-D3(BJ)": [1.0, 4.3, 6.6, 8.2], "ωB97M-V": [2.8, 5.9, 7.9, 9.3], "spread": [4.7, 3.9, 3.2, 2.8]}}, "log10_chance_that_a_colliding_molecule_reacts_before_it_leaves": {"r²SCAN+rVV10": [-15.4, -12.7, -10.9, -9.5], "rev-vdW-DF2": [-15.3, -12.6, -10.8, -9.4], "optB88-vdW": [-14.6, -12.1, -10.3, -9.0], "HSE06-D3(BJ)": [-14.0, -11.6, -9.9, -8.7], "ωB97M-V": [-14.4, -11.9, -10.2, -8.9], "spread": [1.4, 1.1, 1.0, 0.8]}, "log10_rate_per_site_per_second_if_it_were_the_only_reaction": {"r²SCAN+rVV10": [-10.2, -7.5, -5.7, -4.4], "rev-vdW-DF2": [-10.0, -7.4, -5.6, -4.3], "optB88-vdW": [-9.3, -6.9, -5.1, -3.9], "HSE06-D3(BJ)": [-8.8, -6.4, -4.8, -3.6], "ωB97M-V": [-9.1, -6.7, -5.0, -3.8], "spread": [1.4, 1.1, 0.9, 0.8]}}, {"equation": "MoH(C₅H₅)₂* + H₂ → MoH₂(C₅H₅)* + CpH", "vibrations": "calculated", "over_its_transition_state_from_the_bound_molecule": {"log10_prefactor_per_second_at_250_C": 10.5, "log10_rate_constant_per_second": {"r²SCAN+rVV10": [-12.7, -8.2, -5.2, -3.1], "rev-vdW-DF2": [-11.9, -7.6, -4.8, -2.7], "optB88-vdW": [-12.6, -8.2, -5.2, -3.0], "HSE06-D3(BJ)": [-14.0, -9.3, -6.2, -3.9], "ωB97M-V": [-17.8, -12.4, -8.7, -6.1], "spread": [5.9, 4.8, 3.9, 3.4]}}, "log10_rate_per_site_per_second_if_it_were_the_only_reaction": {"r²SCAN+rVV10": [-20.5, -16.1, -13.1, -10.9], "rev-vdW-DF2": [-19.9, -15.6, -12.7, -10.6], "optB88-vdW": [-20.2, -15.9, -12.9, -10.7], "HSE06-D3(BJ)": [-21.4, -16.8, -13.7, -11.5], "ωB97M-V": [-25.3, -20.0, -16.3, -13.7], "spread": [5.4, 4.4, 3.6, 3.1]}}]}, "run_times": ["r²SCAN+rVV10 relaxation in our DFT code, with the learned potential PET-MAD choosing the steps, 11 runs (102 to 125 atoms): 111 to 639 s each on 16 vCPUs (AMD EPYC, Intel Xeon).", "r²SCAN+rVV10 single point in our DFT code, with a search for lower electronic states, 21 runs (102 to 125 atoms): 154 to 790 s each on 16 vCPUs (AMD EPYC, Intel Xeon).", "r²SCAN+rVV10 relaxation of a molecule in our DFT code, with the learned potential PET-MAD choosing the steps, 3 runs (2 to 23 atoms): 13 to 159 s each on 8 vCPUs (AMD EPYC, Intel Xeon).", "r²SCAN+rVV10 single point of a molecule in our DFT code, with a search for lower electronic states, 3 runs (2 to 23 atoms): 18 to 87 s each on 8 vCPUs (AMD EPYC, Intel Xeon).", "search for the step's paths with the learned potential PET-MAD and D3(BJ), 2 runs (125 atoms): 1,485 to 1,703 s each on 16 vCPUs (Intel Xeon).", "first guesses at the step's saddles with the learned potential PET-MAD and D3(BJ), 2 runs (125 atoms): 330 to 353 s each on 16 vCPUs (Intel Xeon).", "searches for saddles and their ends with a learned potential, and not DFT, 6 runs (125 atoms): 15 to 462 s each on one shared H100.", "checks of the proposed structures with the learned potential PET-MAD and D3(BJ), 2 runs (125 atoms): 442 to 649 s each on 8 vCPUs (AMD EPYC).", "r²SCAN+rVV10 search for saddles and their ends in our DFT code, with the learned potential PET-MAD choosing the steps, 2 runs (125 atoms): 4,669 to 9,628 s each on 32 vCPUs (AMD EPYC, Intel Xeon).", "anneals by molecular dynamics, and relaxations with a learned potential, and not DFT, 2 runs (114 to 125 atoms): 54 to 58 s each on one shared H100.", "rev-vdW-DF2 single point of a molecule in our DFT code, with a search for lower electronic states, 3 runs (2 to 23 atoms): 10 to 91 s each on 8 vCPUs (AMD EPYC, Intel Xeon).", "optB88-vdW single point of a molecule in our DFT code, with a search for lower electronic states, 3 runs (2 to 23 atoms): 10 to 98 s each on 8 vCPUs (AMD EPYC, Intel Xeon).", "HSE06-D3(BJ) single point of a molecule in our DFT code, with a search for lower electronic states, 2 runs (2 to 11 atoms): 9 to 98 s each on 8 vCPUs (AMD EPYC, Intel Xeon).", "ωB97M-V single point of a molecule in our DFT code, with a search for lower electronic states, 2 runs (2 to 11 atoms): 25 to 204 s each on 8 vCPUs (AMD EPYC, Intel Xeon).", "rev-vdW-DF2 single point in our DFT code, with a search for lower electronic states, 3 runs (102 to 123 atoms): 89 to 132 s each on 16 vCPUs (Intel Xeon).", "optB88-vdW single point in our DFT code, with a search for lower electronic states, 3 runs (102 to 123 atoms): 71 to 140 s each on 16 vCPUs (Intel Xeon).", "HSE06-D3(BJ) single point in our DFT code, with a search for lower electronic states, 3 runs (102 to 123 atoms): 712 to 1,141 s each on 16 vCPUs (Intel Xeon).", "ωB97M-V single point in our DFT code, with a search for lower electronic states, 3 runs (102 to 123 atoms): 2,405 to 3,342 s each on 16 vCPUs (Intel Xeon).", "rev-vdW-DF2 single points on 4 structures in our DFT code, with a search for lower electronic states (125 atoms): 1,263 s on 16 vCPUs (Intel Xeon).", "optB88-vdW single points on 4 structures in our DFT code, with a search for lower electronic states (125 atoms): 718 s on 16 vCPUs (Intel Xeon).", "HSE06-D3(BJ) single points on 4 structures in our DFT code, with a search for lower electronic states (125 atoms): 2,907 s on 16 vCPUs (Intel Xeon).", "ωB97M-V single points on 4 structures in our DFT code, with a search for lower electronic states (125 atoms): 10,815 s on 16 vCPUs (Intel Xeon).", "rev-vdW-DF2 single points on 5 structures in our DFT code, with a search for lower electronic states (125 atoms): 469 s on 16 vCPUs (Intel Xeon).", "optB88-vdW single points on 5 structures in our DFT code, with a search for lower electronic states (125 atoms): 660 s on 16 vCPUs (Intel Xeon).", "HSE06-D3(BJ) single points on 5 structures in our DFT code, with a search for lower electronic states (125 atoms): 8,056 s on 16 vCPUs (Intel Xeon).", "a run of our DFT code that needed more memory (114 atoms): 1,076 s on 16 vCPUs (Intel Xeon).", "ωB97M-V single points on 5 structures in our DFT code, with a search for lower electronic states (125 atoms): 13,750 s on 32 vCPUs (Intel Xeon).", "r²SCAN+rVV10 force constants by finite differences in our DFT code, 13 runs (102 to 125 atoms): 285 to 3,001 s each on 16 vCPUs (AMD EPYC, Intel Xeon).", "r²SCAN+rVV10 force constants by finite differences in our DFT code, 3 runs (2 to 23 atoms): 25 to 1,467 s each on 8 vCPUs (AMD EPYC, Intel Xeon).", "HSE06-D3(BJ) single point of a molecule in our DFT code, with a search for lower electronic states (23 atoms): 47 s on 16 vCPUs (AMD EPYC).", "ωB97M-V single point of a molecule in our DFT code, with a search for lower electronic states (23 atoms): 364 s on 16 vCPUs (Intel Xeon)."]}